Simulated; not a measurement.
{"formula": "CaFeF6", "space_group": "P-1", "property": "orbital make-up of the electronic states", "method": {"name": "r²SCAN+U (U = 2.5 eV on Fe), with Löwdin's projections of the states", "program": "our DFT code", "known_error": "In our tests on eleven compounds of Cr to Ni, VASP's U, which acts on other orbitals than our DFT code's, gave the d states 1 to 9 points more of the valence edge, in one made the lowest empty state another band's, and moved the d states' centre up by up to 0.4 eV and the anion's p down by up to 0.6 in the five where those were compared, while another choice of orbitals often changes a share by 10 to 60% of itself."}, "notes": ["Our DFT code projects the states on free atoms' orbitals, made orthogonal by Löwdin's method, and our own script averages over energy, so counts and shares are approximate.", "A shell's centre is the mean energy of the middle 80% of its filled states, over all its element's atoms, and its marks are the means around their 10% and 90% points. Its count includes its share of the bonds, so a formally empty shell has one too.", "What a shell has below the lowest energy that is counted, as in the 2s bands of N, O and F, is left out, so its count can be short.", "Energies are from the valence-band top, and states are counted down to −12 eV. A shell may have gaps between its marks, so its centre is a mean and needn't be a level. Weight in a distant band can pull a mark far out, and the centre too.", "The U lowers the filled states of the shell that it acts on and raises the empty ones, so these figures depend on its size.", "The shares of the highest filled and the lowest empty state are means over any states that are degenerate with them. Those within 0.3 eV can differ, since a flatter band nearby can outweigh that state.", "The rest of the states lies in shells that aren't named, such as most elements' outer s, or in no orbital, as between the atoms. Most metals' empty p shells aren't projected on, so their neighbours' counts and shares take in part of that weight.", "The empty d shell of Ca is projected on for the shares, and not for the counts.", "The d shell of Ca is wide enough to take in part of the neighbours' states, so its weight in the filled states can be too high.", "The remaining notes are on the crystal's structure and ground state.", "In our tests on five chlorides and bromides, the gap in r²SCAN with a U was up to 1.5 eV too narrow. We have tested no fluoride, whose gap may be several eV too narrow.", "r²SCAN+U can choose the wrong magnetic order, or give one to a crystal that really has none.", "With a U, an order of the d orbitals can distort a crystal far more than it really does."], "caution": "The crystal's structure or ground state is in some doubt; see the notes after the results.", "values": {"filled_shells": {"Fe 3d": {"electrons_per_atom": 5.4, "centre_eV": -5.88, "lower_mark_eV": -7.1, "upper_mark_eV": -2.1}, "F 2p": {"electrons_per_atom": 5.6, "centre_eV": -2.56, "lower_mark_eV": -4.6, "upper_mark_eV": -1.2}}, "shares_within_0.3_eV_of_the_valence_band_top_percent": {"F 2p": 70, "Fe 3d": 26, "Ca 3d": 1, "the rest": 2}, "shares_within_0.3_eV_of_the_conduction_band_bottom_percent": {"F 2p": 56, "Fe 3d": 40, "Ca 3d": 1, "the rest": 3}, "shares_of_the_highest_filled_state_percent": {"F 2p": 73, "Fe 3d": 25, "the rest": 2}, "shares_of_the_lowest_empty_state_percent": {"F 2p": 54, "Fe 3d": 40, "Ca 3d": 3, "the rest": 3}, "other_spins_edge_below_the_valence_band_top_eV": 0.95, "other_spins_edge_above_the_conduction_band_bottom_eV": 1.77, "top_and_bottom_have_opposite_spins": false}, "structure": {"cell": {"a": 4.872, "b": 5.281, "c": 5.384, "alpha": 66.87, "beta": 67.22, "gamma": 63.71}, "sites": [["Ca", "1a", 0, 0, 0], ["Fe", "1h", 0.5, 0.5, 0.5], ["F", "2i", 0.1433, 0.7197, 0.7141], ["F", "2i", 0.2763, 0.5595, 0.2782], ["F", "2i", 0.4076, 0.1536, 0.7355]], "relaxed_in": "r²SCAN+U (U = 2.5 eV on Fe)", "starting_structure": "a calculated one from the Materials Project"}, "ground_state": {"method": "r²SCAN+U", "program": "our DFT code", "energy_above_hull_meV_per_atom": 30, "magnetic_order": "ferromagnetic", "kind_of_order_is_decided_in_this_method": false}, "notes_on_the_results": {"notes": ["The remaining notes are on the crystal's structure and ground state.", "The crystal's relaxation began in space group R-3 with 8 atoms in the primitive cell, and didn't keep that symmetry.", "The crystal lies 30 meV per atom above another structure of this formula, one from our own calculations in space group C2/c.", "The magnetic order is undecided, since the lowest states are too close to rank with confidence.", "The electrons with a U may settle in several states, and this is the lowest that a search found in this cell."]}, "run_times": {"this_property": ["Our DFT code, r²SCAN+U single point with density of states, 2 runs (8 atoms, 294 k-points, 1,872-point k-mesh for the density of states, spin-polarised): 84 s to 2.3 min each on 16 vCPUs.", "Of these, the runs added for the analysis of the shells (methods run: r²SCAN+U) used 37 vCPU-minutes.", "Of these, the runs added for the analysis of the band edges (methods run: r²SCAN+U) used 22 vCPU-minutes.", "A calculation may also rest on runs that weren't added for it."]}}